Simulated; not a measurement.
{"title": "HF breaking the Si–Si dimer bond of (*Si)₂(*SiH)SiF, with H₂O as the proton's relay, on Si(100)-(2×1), with one H on each dimer atom (doped with P)", "sort": "cleavage of a dimer bond", "process": "chemical etching, by neutral molecules or atoms in a vacuum, with no ions, light or solvent", "equation": "(*Si)₂(*SiH)SiF + HF(g) + H₂O(g) → (*Si)₂SiF₂ + *SiH₂ + H₂O(g)", "notation": "A star marks an atom that is bound to the rest of the solid, a dot a dangling bond, and (g) one molecule or atom in the gas.", "surface": "Si(100)-(2×1), with one H on each dimer atom. P took the place of one Si atom below the surface, two bonds from the reacting atom. The cell is neutral. On the reacting Si atom, F took the place of H.", "molecules": ["HF, hydrogen fluoride", "H₂O, water"], "series": [{"series": "A molecule breaks one of a surface atom's bonds (the etchant: HF; the surface: Si(100)-(2×1), with one H on each dimer atom; the site: 1; the bond: to *SiH (a dimer bond); the atom's end groups: F; the atom's bonds to the solid: 3; the dopant: P)", "what_changes": "the proton's relay", "here": "H₂O"}, {"series": "A molecule breaks one of a surface atom's bonds (the etchant: HF; the proton's relay: H₂O; the surface: Si(100)-(2×1), with one H on each dimer atom; the site: 1; the atom's end groups: F; the atom's bonds to the solid: 3; the dopant: P; the kind of bond: one to the solid)", "what_changes": "the bond", "here": "to *SiH (a dimer bond)"}, {"series": "A molecule breaks one of a surface atom's bonds (the etchant: HF; the proton's relay: H₂O; the surface: Si(100)-(2×1), with one H on each dimer atom; the site: 1; the bond: to *SiH (a dimer bond); the atom's end groups: F; the atom's bonds to the solid: 3)", "what_changes": "the dopant", "here": "P"}], "method": {"slab": "The slab was cut from the bulk crystal, with 7 atomic layers and an H-capped back. The lowest 2 layers and their H are held. For this record DFT relaxed all but the 32 held atoms of the slab's 80 (Si₅₅PH₂₃F), in a periodic cell of 10.87 by 10.87 Å at 90° (1.18 nm²) that is 25 Å high. The cell's sides and the held atoms' places were set beforehand, with our DFT code, another plane-wave PAW code.", "dft": "Plane-wave PAW DFT in VASP 6.6.1, with a cutoff of 500 eV, a 2×2 mesh of k-points shifted from Γ by 0.5 and 0.5 of a step, Gaussian smearing of 0.01 eV and a dipole correction. Each gas is one molecule in a box, at the same cutoff. The PAW datasets are VASP's F_GW_new, H_GW, O_GW_new, P_h and Si, whose projectors are applied in real space on slabs. Structures were converged on r²SCAN+rVV10's own forces, to 0.03 eV/Å unless a doubt says otherwise, by our optimiser, in which a learned potential only chooses the next point. Each energy is then a single point from a fresh start, with its total moment held at a whole number. Where a closed shell on a slab had orbitals that polarise easily, or a narrow gap, a start with opposed moments was tried too, and a triplet if that won, if the gap was narrow or, in r²SCAN+rVV10, if one atom had filled and empty levels close together. A molecule with a small gap was tried at other total moments. Other methods began from r²SCAN+rVV10's moments, and on a slab kept an open shell's total. The lowest state is given, and that search can miss a lower one. The values in HSE06-D3(BJ), rev-vdW-DF2 and RPBE are such single points on r²SCAN+rVV10's structures, and not those methods' own minima or saddles. RPBE has no dispersion term, so can put a state that dispersion binds, as it does a large adsorbed molecule, far too high. Short launches in RPBE start each run, seed its spins, and print the charges of r²SCAN+rVV10's orbitals, which they then hold still. Their energies and forces, of which VASP can warn, aren't used. HSE06's exact exchange is on VASP's coarser grid (PRECFOCK = Fast), which by an estimate puts about 1% of such cases off by 0.02 to 0.05 eV, or over 10% of a small value.", "search": "Paths were searched with the potential PET-MAD (PET-MAD-S 1.6, learned from r²SCAN without spin), with D3(BJ) added. From 1 choice of reacting atoms it relaxed 179 poses with the bonds half made, tried to climb from 27 of them to saddles, and drove the bonds from 16 other starts, and found 17 paths, repeats included. 7 of the lowest paths were then tried in DFT. The record gives one that runs downhill from the gas if there is one, and otherwise the lowest, preferring those without side reactions. Each saddle has a negative curvature in DFT, and was followed down on both sides. A lower path, or another reaction altogether, may exist. Any barrier between the gas and the path's start wasn't searched for in DFT. Beside those counts, a second search from 40 new starts, with another learned potential, offered DFT two further paths. The lowest product was also sought by a second search, from new starts. DFT also relaxed an adsorbed form that an earlier search had met on this surface, for this step or another. That gave the adsorbed complex.", "zero_point_terms": "They are harmonic, from the vibrations of 13 atoms at and around the reacting bonds, with all the others held. DFT's are from central differences of 0.03 Å, which soften the turning of an X–H, so that a free H₂'s or HF's reads up to about 200i cm⁻¹. "}, "known_errors": ["Where 17 saddles from the same search were set against experiments, mostly for small molecules on silicon and metals, r²SCAN+rVV10's energy from the gas was off by 0.38 eV on average (70% of their mean size), and too low in 16. Against seven measured activation energies of eliminations from silanes, halodisilanes and germanes in the gas, r²SCAN+rVV10 with zero-point terms was off by 0.18 eV on average (8%), and missed our mark on the changes between like reactions (0.28 eV off, or about 100% of their mean size). On those molecules ωB97M-V (7%) and CCSD(T) (5%) met our marks. The highest step of one atom's removal didn't predict the measured activation energies of eight whole etches of Si and SiO₂, and missed our mark. Three of those, all by halogens or their atoms, had a stage for which no path to a stable product was found, and the other five were off by 0.8 eV on average (about 80%). These checks, and any counts of repeated searches, are from calculations in our DFT code, another code. The quickest 26 of 28 steps that were searched afresh in both codes had the same sort of outcome, though in one a search found only a part of the path. Their r²SCAN+rVV10 barriers and other energies differed by a mean 0.018 eV (under 2%), and by at most 0.05 eV but for two reaction energies (0.13 and 0.28 eV), whose searches probably found different products. The other 2 weren't compared.", "In a random 44 steps with a whole barrier, a harder search from another seed moved that by a mean 0.04 eV (3%), and lowered no highest saddle by over 0.05 eV, but in two it found only a barrier 0.3 or 0.5 eV (5 or 48%) higher. Of eight with a partial or stray path, it lowered one by 1.05 eV (75% of those barriers' mean). Of 11 with no barrier, it gave a saddle in one. ", "Energies are electronic ones, extrapolated to no smearing, with no zero-point, thermal or entropy terms and no spin–orbit coupling. They hold for this slab and coverage, and the slab's size wasn't varied for this case.", "One dopant atom in so small a slab is very heavy doping (about 2% of its Si atoms), with no depletion layer. Where its carrier leaves the band for the reacting site, the k-mesh is coarse: in our DFT code a finer one lowered two such barriers on B-doped Si by 0.09 eV (6%). "], "doubts": ["This is the flat monohydride, whereas a wafer that was last cleaned in HF is rougher and richer in H.", "Some of these results are doubtful; see the notes after them."], "reacting_bonds": {"mechanism_searched": "The reacting Si atom gains F, and the Si atom from which it parts gains H. The proton goes by way of H₂O, which takes it and gives up one of its own.", "site_and_mechanism": "by a relay", "bonds_to_form": ["Si49–F81", "O83–H82", "Si52–H84"], "bonds_to_break": ["F81–H82", "O83–H84", "Si49–Si52"]}, "outcome": "One saddle was found on the path.", "values": [{"quantity": "barrier, for a part of the step", "definition": "The energy of the saddle less that of the adsorbed complex. The path itself starts 0.27 eV above the latter, and no barrier between those two was calculated.", "eV": {"r²SCAN+rVV10": 1.13, "HSE06-D3(BJ)": 1.21, "rev-vdW-DF2": 1.16, "RPBE": 1.45}, "agreement": "The slab's 3 methods with dispersion span 0.08 eV, or 7% of r²SCAN+rVV10's value.", "zero_point_term_to_add_eV": {"r²SCAN+rVV10": -0.05}}, {"quantity": "saddle's energy from the gas, for a part of the step", "definition": "The energy of the saddle less that of the reactants apart. It's negative where the saddle lies below the gas's level.", "eV": {"r²SCAN+rVV10": 0.18, "HSE06-D3(BJ)": 0.39, "rev-vdW-DF2": 0.3, "RPBE": 1.17}, "agreement": "The slab's 3 methods with dispersion agree on the sign, and span 0.21 eV, or 117% of r²SCAN+rVV10's value. RPBE, without dispersion, has the same sign as r²SCAN+rVV10.", "zero_point_term_to_add_eV": {"r²SCAN+rVV10": 0.11}}, {"quantity": "reverse barrier, for a part of the step", "definition": "The energy of the saddle less that of the path's end.", "eV": {"r²SCAN+rVV10": 1.81, "HSE06-D3(BJ)": 1.78, "rev-vdW-DF2": 1.74, "RPBE": 1.96}, "agreement": "The slab's 3 methods with dispersion span 0.07 eV, or 4% of r²SCAN+rVV10's value.", "zero_point_term_to_add_eV": {"r²SCAN+rVV10": 0.04}}, {"quantity": "adsorption energy", "definition": "The energy of the adsorbed complex less that of the reactants apart. It's negative where the gas binds, before it reacts. Only places near the reacting sites were searched.", "eV": {"r²SCAN+rVV10": -0.94, "HSE06-D3(BJ)": -0.83, "rev-vdW-DF2": -0.87, "RPBE": -0.27}, "agreement": "The slab's 3 methods with dispersion agree on the sign, and span 0.11 eV, or 12% of r²SCAN+rVV10's value. RPBE, without dispersion, has the same sign as r²SCAN+rVV10.", "zero_point_term_to_add_eV": {"r²SCAN+rVV10": 0.16}}, {"quantity": "reaction energy", "definition": "The energy of the products apart less that of the reactants apart. It's negative where the step releases energy. The surface after was relaxed from this path's end, and may not be in its lowest form.", "eV": {"r²SCAN+rVV10": -1.42, "HSE06-D3(BJ)": -1.2, "rev-vdW-DF2": -1.25, "RPBE": -0.8}, "agreement": "The slab's 3 methods with dispersion agree on the sign, and span 0.22 eV, or 15% of r²SCAN+rVV10's value. RPBE, without dispersion, has the same sign as r²SCAN+rVV10.", "zero_point_term_to_add_eV": {"r²SCAN+rVV10": 0.04}}, {"quantity": "reaction energy before anything leaves", "definition": "The energy of the path's end less that of the reactants apart.", "eV": {"r²SCAN+rVV10": -1.63, "HSE06-D3(BJ)": -1.39, "rev-vdW-DF2": -1.44, "RPBE": -0.79}, "agreement": "The slab's 3 methods with dispersion agree on the sign, and span 0.24 eV, or 15% of r²SCAN+rVV10's value. RPBE, without dispersion, has the same sign as r²SCAN+rVV10.", "zero_point_term_to_add_eV": {"r²SCAN+rVV10": 0.08}}, {"quantity": "desorption energy of what leaves", "definition": "The energy of the products apart less that of the path's end. It includes the surface's relaxation afterwards, and no barrier to it was searched for.", "eV": {"r²SCAN+rVV10": 0.21, "HSE06-D3(BJ)": 0.19, "rev-vdW-DF2": 0.19, "RPBE": -0.01}, "agreement": "The slab's 3 methods with dispersion agree on the sign, and span 0.02 eV, or 10% of r²SCAN+rVV10's value.", "zero_point_term_to_add_eV": {"r²SCAN+rVV10": -0.04}}], "notes": ["Where two minima follow each other on the path, the saddle between them wasn't located. They can differ in conformation or in bonding.", "A separate search over sites and conformers found no product of this equation alone that lies more than 0.05 eV below this path's.", "No rate is given, since the barrier or the vibrations that were calculated don't support one.", "HSE06-D3(BJ)'s values, and any that build on them, are less sure for the surface before the step, the saddle, the path's end, the adsorbed complex and the surface after the step, where r²SCAN+rVV10's gap is under 0.3 eV, since exact exchange on so few k-points can open a false gap."], "states": {"about": "All of these are r²SCAN+rVV10's, unless a key names another method. An atom's number is its place in the cell, and a bonded neighbour is any atom within about 1.3 times the sum of the covalent radii, which at a saddle can be a mere contact. Energies count from the surface before the step, with any arriving gas far away. An imaginary wavenumber is from DFT's curvature along a direction that the optimiser's model gave, so its size is roughly a lower limit. Stiff vibrations are the harmonic ones above 1300 cm⁻¹, of the atoms around the reacting bonds alone. An atom's moment is that within its Voronoi cell. A slab's gap and edges are those of the whole thin slab at its k-points, surface states and underside included, so they aren't the material's own. Those points omit Γ, so they can overstate even the slab's gap, and serve only to compare states. Where a molecule has no bound empty level, its LUMO is a state of its box. The dipole is the whole cell's, and is positive where its positive end is on top. Bader's charges are left out where their basins were doubtful, and on a slab with covalent bonds between like atoms, where their signs can mislead. Hirshfeld's are on another scale, and are usually several times smaller. ", "in_order": [{"state": "the surface before the step", "is": "a minimum", "lengths_Å": {"Si49–Si52": 2.39}, "stiff_vibrations_per_cm": [2160], "bonded_neighbours_Å": {"Si49": "F80 1.62, Si48 2.34, Si41 2.35, Si52 2.39", "Si52": "H75 1.49, Si43 2.34, Si44 2.35, Si49 2.39"}, "hirshfeld_charges_e": {"Si49": 0.17, "Si52": 0.06}, "moments_muB": {"cell": 1.0}, "gap_eV": {"r²SCAN+rVV10": 0.0, "HSE06-D3(BJ)": 0.0}, "dipole_e_Å": -0.06}, {"state": "the first arriving gas", "is": "a molecule of HF", "lengths_Å": {"F81–H82": 0.92}, "stiff_vibrations_per_cm": [4055], "bonded_neighbours_Å": {"F81": "H82 0.92", "H82": "F81 0.92"}, "hirshfeld_charges_e": {"F81": -0.22, "H82": 0.22}, "homo_lumo_gap_eV": {"r²SCAN+rVV10": 9.72, "HSE06-D3(BJ)": 10.73}}, {"state": "the second arriving gas", "is": "a molecule of H₂O", "lengths_Å": {"O83–H84": 0.96}, "stiff_vibrations_per_cm": [1629, 3778, 3882], "bonded_neighbours_Å": {"O83": "H84 0.96, H85 0.96", "H84": "O83 0.96"}, "hirshfeld_charges_e": {"O83": -0.31, "H84": 0.15}, "homo_lumo_gap_eV": {"r²SCAN+rVV10": 7.19, "HSE06-D3(BJ)": 7.95}}, {"state": "the adsorbed complex", "is": "a minimum off the path, the lowest that was found with the gas whole, which may lie at another site", "energy_eV": -0.94, "lengths_Å": {"O83–H82": 1.51, "F81–H82": 0.98, "O83–H84": 0.96, "H85–F80": 1.9, "F81–Si41": 2.94}, "stiff_vibrations_per_cm": [1629, 2154, 2935, 3691, 3808], "bonded_neighbours_Å": {"Si41": "P37 2.32, Si49 2.35, Si50 2.35, Si34 2.38", "F80": "Si49 1.64", "F81": "H82 0.98", "H82": "F81 0.98", "O83": "H84 0.96, H85 0.97", "H84": "O83 0.96", "H85": "O83 0.97"}, "hirshfeld_charges_e": {"Si41": 0.04, "F80": -0.18, "F81": -0.19, "H82": 0.12, "O83": -0.21, "H84": 0.17, "H85": 0.15}, "moments_muB": {"cell": 1.0}, "gap_eV": {"r²SCAN+rVV10": 0.0, "HSE06-D3(BJ)": 0.0}, "dipole_e_Å": 0.19}, {"state": "the path's start", "is": "a minimum", "energy_eV": -0.68, "lengths_Å": {"Si49–F81": 3.31, "O83–H82": 1.61, "Si52–H84": 3.76, "F81–H82": 0.96, "O83–H84": 0.96, "Si49–Si52": 2.4}}, {"state": "intermediate 1", "is": "a minimum", "energy_eV": -0.02, "lengths_Å": {"Si49–F81": 1.74, "O83–H82": 1.04, "Si52–H84": 2.42, "F81–H82": 1.4, "O83–H84": 1.03, "Si49–Si52": 2.66}}, {"state": "the saddle", "is": "a saddle", "energy_eV": 0.18, "lengths_Å": {"Si49–F81": 1.67, "O83–H82": 1.01, "Si52–H84": 2.06, "F81–H82": 1.55, "O83–H84": 1.06, "Si49–Si52": 3.21}, "angles_deg": {"H82–F81–Si49": 127, "Si52–Si49–F81": 79, "F81–H82–O83": 153, "H84–O83–H82": 98, "O83–H84–Si52": 155, "Si49–Si52–H84": 78}, "imaginary_wavenumber_per_cm": 401, "stiff_vibrations_per_cm": [1565, 1590, 1936, 2208, 3083, 3360], "bonded_neighbours_Å": {"Si49": "F80 1.64, F81 1.67, Si48 2.33, Si41 2.34", "Si52": "H75 1.54, Si43 2.32, Si44 2.33", "F81": "Si49 1.67", "H82": "O83 1.01", "O83": "H85 0.99, H82 1.01, H84 1.06", "H84": "O83 1.06"}, "hirshfeld_charges_e": {"Si49": 0.26, "Si52": -0.07, "F81": -0.16, "H82": 0.16, "O83": -0.08, "H84": 0.12}, "moments_muB": {"cell": 1.0}, "gap_eV": {"r²SCAN+rVV10": 0.0, "HSE06-D3(BJ)": 0.0}, "dipole_e_Å": 0.38}, {"state": "the path's end", "is": "a minimum", "energy_eV": -1.63, "lengths_Å": {"Si49–F81": 1.61, "O83–H82": 0.96, "Si52–H84": 1.48, "F81–H82": 1.98, "O83–H84": 2.84, "Si49–Si52": 4.09}, "stiff_vibrations_per_cm": [1632, 2157, 2253, 3750, 3865], "bonded_neighbours_Å": {"Si49": "F80 1.61, F81 1.61, Si48 2.32, Si41 2.35", "Si52": "H84 1.48, H75 1.49, Si43 2.34, Si44 2.35", "F81": "Si49 1.61", "H82": "O83 0.96", "O83": "H85 0.96, H82 0.96", "H84": "Si52 1.48"}, "hirshfeld_charges_e": {"Si49": 0.31, "Si52": 0.12, "F81": -0.16, "H82": 0.12, "O83": -0.29, "H84": -0.07}, "moments_muB": {"cell": 1.0}, "gap_eV": {"r²SCAN+rVV10": 0.0, "HSE06-D3(BJ)": 0.04}, "dipole_e_Å": 0.14}, {"state": "the surface after the step", "is": "a minimum", "lengths_Å": {"Si49–F81": 1.6, "Si52–H84": 1.48, "Si49–Si52": 4.08}, "stiff_vibrations_per_cm": [2156, 2241], "bonded_neighbours_Å": {"Si49": "F81 1.60, F80 1.61, Si48 2.32, Si41 2.35", "Si52": "H84 1.48, H75 1.49, Si43 2.34, Si44 2.35", "F81": "Si49 1.60", "H84": "Si52 1.48"}, "hirshfeld_charges_e": {"Si49": 0.32, "Si52": 0.12, "F81": -0.18, "H84": -0.07}, "moments_muB": {"cell": 1.0}, "gap_eV": {"r²SCAN+rVV10": 0.0, "HSE06-D3(BJ)": 0.04}, "dipole_e_Å": -0.06}, {"state": "the leaving gas", "is": "a molecule of H₂O", "lengths_Å": {"O83–H82": 0.96}, "stiff_vibrations_per_cm": [1636, 3783, 3886], "bonded_neighbours_Å": {"H82": "O83 0.96", "O83": "H85 0.96, H82 0.96"}, "hirshfeld_charges_e": {"H82": 0.15, "O83": -0.31}, "homo_lumo_gap_eV": {"r²SCAN+rVV10": 7.19, "HSE06-D3(BJ)": 7.96}}]}, "structures": {"about": "Positions in Å of the reacting groups and the atoms that hold them, with the vacuum along +z. The minima and saddles are r²SCAN+rVV10's. The slab is periodic in its plane, so two bonded atoms may be printed a cell apart.", "the path's start": "Si41 4.18 6.70 13.63; Si43 3.99 1.42 13.68; Si44 6.70 4.17 13.64; Si48 1.42 4.00 13.68; Si49 3.23 4.91 14.84; Si52 4.92 3.21 14.85; H75 5.36 2.81 16.22; F80 2.79 5.42 16.30; F81 5.54 5.34 17.17; H82 6.16 4.73 17.56; O83 7.19 3.65 18.17; H84 6.88 2.75 18.02; H85 8.06 3.69 17.75", "the saddle": "Si41 4.19 6.73 13.57; Si43 4.03 1.39 13.70; Si44 6.68 4.11 13.59; Si48 1.42 3.96 13.73; Si49 2.75 5.46 14.91; Si52 4.98 3.16 14.87; H75 5.90 2.53 15.93; F80 1.64 6.64 15.21; F81 3.15 5.36 16.53; H82 4.58 5.32 17.15; O83 5.44 4.85 17.37; H84 5.34 4.04 16.69; H85 6.20 5.38 17.00", "the path's end": "Si41 4.19 6.76 13.60; Si43 4.02 1.39 13.70; Si44 6.75 4.16 13.63; Si48 1.36 3.99 13.68; Si49 2.66 5.50 14.86; Si52 5.56 2.61 14.95; H75 6.65 1.66 15.32; F80 1.70 6.62 15.50; F81 3.33 4.84 16.17; H82 4.80 5.21 17.43; O83 5.67 5.46 17.77; H84 5.04 3.17 16.22; H85 5.56 5.51 18.73"}, "notes_on_the_results": {"doubts": ["F81–H82 parted between the path's start and intermediate 1, where no saddle was located, so the saddles given are those of other parts of the step.", "Intermediate 1 lies 0.66 eV above the path's start. No path up to it was converged, so a higher saddle may lie there.", "In the surface before the step, the path's start, intermediate 1, the saddle, the path's end, the adsorbed complex and the surface after the step the slab has no gap over its k-points, as where a carrier spreads through it, so its total moment is only the one that was imposed. "]}, "run_times": ["r²SCAN+rVV10 relaxation in VASP, with the learned potential PET-MAD choosing the steps (80 atoms): 968 s on 16 vCPUs (AMD EPYC).", "r²SCAN+rVV10 single point in VASP, after a rough start in RPBE, 15 runs (80 to 85 atoms): 342 to 604 s each on 32 vCPUs (AMD EPYC, Intel Xeon).", "search for the step's paths with the learned potential PET-MAD and D3(BJ) (85 atoms): 4,186 s on 16 vCPUs (AMD EPYC).", "starts for a second search with the learned potential PET-MAD and D3(BJ) (85 atoms): 289 s on 8 vCPUs (AMD EPYC).", "searches for saddles and their ends with a learned potential, and not DFT (85 atoms): 143 s on one shared H100.", "single points on a second search's paths with the learned potential PET-MAD and D3(BJ) (85 atoms): 151 s on 4 vCPUs (AMD EPYC).", "r²SCAN+rVV10 relaxation in VASP, with the learned potential PET-MAD choosing the steps, 10 runs (80 to 85 atoms): 396 to 792 s each on 32 vCPUs (AMD EPYC, Intel Xeon).", "r²SCAN+rVV10 relaxation of a molecule in VASP, with the learned potential PET-MAD choosing the steps, 3 runs (2 to 3 atoms): 79 to 112 s each on 8 vCPUs (AMD EPYC, Intel Xeon).", "r²SCAN+rVV10 single point of a molecule in VASP, after a rough start in RPBE, 3 runs (2 to 3 atoms): 91 to 105 s each on 8 vCPUs (AMD EPYC, Intel Xeon).", "r²SCAN+rVV10 search for saddles and their ends in VASP, with the learned potential PET-MAD choosing the steps (85 atoms): 12,691 s on 32 vCPUs (AMD EPYC).", "search for the lowest product with the learned potential PET-MAD and D3(BJ), 2 runs (82 to 85 atoms): 162 to 242 s each on 16 vCPUs (AMD EPYC).", "first guesses at the step's saddles with the learned potential PET-MAD and D3(BJ) (82 atoms): 274 s on 16 vCPUs (AMD EPYC).", "relaxations with a learned potential, and not DFT (82 atoms): 21 s on one shared H100.", "checks of the proposed structures with the learned potential PET-MAD and D3(BJ) (82 atoms): 16 s on 8 vCPUs (Intel Xeon).", "rev-vdW-DF2 single point of a molecule in VASP, after a rough start in RPBE, 3 runs (2 to 3 atoms): 34 to 42 s each on 8 vCPUs (AMD EPYC, Intel Xeon).", "RPBE single point of a molecule in VASP, after a rough start in RPBE, 3 runs (2 to 3 atoms): 19 to 26 s each on 8 vCPUs (AMD EPYC, Intel Xeon).", "HSE06-D3(BJ) single point of a molecule in VASP, after a rough start in RPBE, 3 runs (2 to 3 atoms): 25 to 38 s each on 8 vCPUs (AMD EPYC, Intel Xeon).", "rev-vdW-DF2 single point in VASP, after a rough start in RPBE, 2 runs (80 to 82 atoms): 406 to 541 s each on 16 vCPUs (AMD EPYC).", "RPBE single point in VASP, after a rough start in RPBE, 2 runs (80 to 82 atoms): 208 to 317 s each on 16 vCPUs (AMD EPYC, Intel Xeon).", "HSE06-D3(BJ) single point in VASP, after a rough start in RPBE, 5 runs (80 to 85 atoms): 884 to 1,447 s each on 32 vCPUs (AMD EPYC).", "rev-vdW-DF2 single point in VASP, after a rough start in RPBE, 3 runs (85 atoms): 241 to 364 s each on 32 vCPUs (AMD EPYC, Intel Xeon).", "RPBE single point in VASP, after a rough start in RPBE, 3 runs (85 atoms): 145 to 242 s each on 32 vCPUs (AMD EPYC).", "r²SCAN+rVV10 force constants by finite differences in VASP, 5 runs (80 to 85 atoms): 4,965 to 9,819 s each on 32 vCPUs (AMD EPYC, Intel Xeon).", "r²SCAN+rVV10 force constants by finite differences in VASP, 3 runs (2 to 3 atoms): 263 to 582 s each on 8 vCPUs (AMD EPYC, Intel Xeon)."]}